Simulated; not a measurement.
{"formula": "YRhH6", "space_group": "R-3m", "property": "refractive index and optical absorption", "method": {"name": "r²SCAN by independent particles, moved to HSE06's gap, without excitons, local fields, phonons or spin–orbit coupling", "program": "dft", "known_error": "In our tests on 54 crystals with direct gaps over 1.2 eV, it missed the refractive index measured below the gap by 3% on average, while Abbe numbers were about a quarter too high, and absorption near the edge was often only half the measured."}, "notes": ["The onsets share the error of HSE06's gap. In our tests on 13 compounds of Ru, Rh or Os without moments, to which it gave under 2.3 eV, HSE06's gap was always wider than the measured one, by 0.35 eV on average.", "The remaining notes are on the crystal's structure and ground state.", "The gap in r²SCAN is typically 20 to 30% too narrow, by our tests."], "caution": "Some of these results are doubtful; see the notes after them.", "values": {"refractive_index_at_long_wavelengths": 2.64, "electronic_permittivity": 6.97, "refractive_index_at_589_nm": 2.86, "refractive_index_at_589_nm_by_polarisation": {"across c": 2.8, "along c": 2.97}, "birefringence_at_long_wavelengths": 0.119, "birefringence_at_589_nm": 0.172, "abbe_number": null, "onset_of_direct_absorption_at_1_per_μm_eV": 2.96, "onset_above_band_gap_eV": 1.06, "onset_of_direct_absorption_at_10_per_μm_eV": 3.13, "direct_absorption_at_589_nm_per_μm": 0, "efficiency_of_an_ideal_solar_cell_0.5_μm_thick_by_direct_absorption_percent": 2.9}, "structure": {"cell": {"a": 4.425, "c": 11.633}, "sites": [["Y", "3a", 0, 0, 0], ["Rh", "3b", 0, 0, 0.5], ["H", "18h", 0.1579, 0.8421, 0.2458]], "relaxed_in": "r²SCAN", "starting_structure": "a calculated one from the Alexandria database"}, "ground_state": {"method": "r²SCAN", "program": "dft", "energy_above_hull_meV_per_atom": 0, "magnetic_order": "none"}, "notes_on_the_results": {"notes": ["Every transition is moved up by 0.56 eV, which makes the least direct gap 2.96 eV, as in HSE06. The band gap in HSE06 is 1.90 eV, and without phonons nothing is absorbed between the two.", "The transition across r²SCAN's least direct gap, at Γ, is allowed: its Kane energy 2|p|²/m is 5.98 eV, as a mean over polarisations (4.2 across c and 9.6 along c). Several states lie at each end, and the Kane energy is summed over those at one end.", "Up to 10 eV, the mean ε₂, smoothed by 0.1 eV, has peaks of 8.1 at 5.3 eV, 7.8 at 6.1 eV and 7.2 at 6.8 eV.", "The mean index rises by 0.2181 from 656 to 486 nm, for an Abbe number of 8.5, which doesn't count, since with phonons the crystal would absorb some of that light across its indirect gap.", "Sunlight (AM1.5G) offers 16.9 mA/cm² above the band gap of 1.90 eV, of which a film 500 nm thick on a mirror, with no reflection at its front, absorbs 2.1 by direct transitions. With only the radiative loss of a perfect absorber with that gap, a film's efficiency would be 2.9%. With so indirect a gap a real film also absorbs with a phonon's help, as silicon does, and could be far more efficient.", "Spin–orbit coupling, which is left out, narrows the band gap by 0.08 eV, and may move the onsets by as much."]}, "run_times": {"this_property": ["HSE06 single point with band energies (8 atoms, 6×6×6 k-mesh, bands at 1 k-point): 8 s on 16 vCPUs (Intel Xeon).", "r²SCAN single point with independent-particle optics (8 atoms, 320 k-points, 46 bands, k·p interpolation between the k-points): 30 s on 4 vCPUs (Intel Xeon).", "r²SCAN single point with independent-particle optics (8 atoms, 320 k-points, 1 k-point for the optics, 21 empty bands): 4 s on 4 vCPUs (AMD EPYC).", "Together these used 4.4 vCPU-minutes."]}}